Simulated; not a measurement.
{"formula": "(N2H6)(HPO3F)2", "space_group": "C2/c", "property": "relaxed structure and formation energy", "method": {"name": "r²SCAN+rVV10", "program": "dft", "known_error": "On molecular and organic crystals with hydrogen in our tests, none with a Hubbard U, it put 14 formation energies 0.1 eV per atom below their measured enthalpies, and made volumes 5% too small, on average. Its competing phases and elements may have used any of our builds. Put on one zero, their energies agreed within 0.13 meV per atom in nine of ten, but about one magnetic run in fifty ended in another state."}, "notes": ["The hull is built from a list of measured and predicted phases of these elements, in the same method. Most of those were relaxed by a learned potential and then loosely by DFT, which in a few left the potential's cell as it was.", "The formation energy leaves out zero-point energy, which matters with so much hydrogen, and in our tests those of compounds rich in N–H bonds lay 0.06 to 0.19 eV per atom below their measured enthalpies.", "The cohesive energy is relative to free atoms, and not to free molecules.", "A label such as H1 counts that element's sites, in the structure's order.", "Our list of phases has no other structure of this formula, so none was compared.", "In a crystal of molecules, the gap in r²SCAN+rVV10 was typically 35 to 45% narrower than by G₀W₀ in our tests."], "structure": {"cell": {"a": 13.726, "b": 6.985, "c": 7.958, "beta": 95.73}, "sites": [["N", "8f", 0.0526, 0.1638, 0.2567], ["H", "8f", 0.0765, 0.294, 0.2098], ["H", "8f", 0.0774, 0.0484, 0.1864], ["H", "8f", 0.0797, 0.1499, 0.3856], ["H", "8f", 0.1134, 0.378, 0.9551], ["P", "8f", 0.1385, 0.3107, 0.6889], ["O", "8f", 0.1118, 0.1371, 0.5838], ["O", "8f", 0.1046, 0.4987, 0.1196], ["O", "8f", 0.1107, 0.2711, 0.8702], ["F", "8f", 0.2535, 0.3199, 0.712]], "relaxed_in": "r²SCAN+rVV10", "before_relaxation": {"source": "a measured one from the Crystallography Open Database", "space_group": "C2/c", "cell": {"a": 14.133, "b": 7.034, "c": 7.988, "beta": 96.76}, "sites": [["N", "8f", 0.0511, 0.1637, 0.2593], ["H", "8f", 0.0704, 0.269, 0.215], ["H", "8f", 0.0707, 0.071, 0.199], ["H", "8f", 0.0723, 0.157, 0.367], ["H", "8f", 0.129, 0.369, 0.951], ["P", "8f", 0.1398, 0.3131, 0.6927], ["O", "8f", 0.1059, 0.1442, 0.5909], ["O", "8f", 0.1075, 0.4972, 0.1284], ["O", "8f", 0.1214, 0.2746, 0.8753], ["F", "8f", 0.2495, 0.3141, 0.7025]]}}, "values": {"formation_energy_eV_per_atom": -1.437, "energy_above_hull_meV_per_atom": 63, "cohesive_energy_eV_per_atom": 4.15, "band_gap_eV": 6.4, "gap_is_direct": false, "least_direct_gap_eV": 6.48, "density_g_per_cm3": 2.03, "volume_Å3_per_atom": 9.49, "magnetic_order": "none", "dimensions_of_bonding": 0, "is_polar": false, "nearest_neighbours_Å": {"H–O": 1.01, "N–H": 1.05, "P–O": 1.5, "P–F": 1.57}, "neighbours": {"N": "3 H (1 at 1.05 and 2 at 1.06 Å) and 1 N at 1.44 Å", "H1, H2 and H3": "1 N at 1.05 to 1.06 Å, facing 1 O at 1.60 to 1.66 Å (N–H···O 174 to 177°)", "H4": "1 O at 1.01 Å, facing 1 O at 1.57 Å (O–H···O 163°)", "P": "3 O (2 at 1.50 and 1 at 1.55 Å) and 1 F at 1.57 Å", "O1 and O2": "1 P at 1.50 Å", "O3": "1 H at 1.01 Å and 1 P at 1.55 Å", "F": "1 P at 1.57 Å"}, "lowest_mixture_of_other_formulas": [{"formula": "NH4HPO3F", "space_group": "P-1", "share_of_atoms": 0.642, "formation_energy_eV_per_atom": -1.442, "structure_is_from": "the Materials Project"}, {"formula": "H3PO4", "space_group": "P2_1/c", "share_of_atoms": 0.2, "formation_energy_eV_per_atom": -1.641, "structure_is_from": "the Materials Project"}, {"formula": "PNH3F5", "space_group": "P2_1/c", "share_of_atoms": 0.083, "formation_energy_eV_per_atom": -1.989, "structure_is_from": "the Materials Project"}, {"formula": "HPO3", "space_group": "Pbcm", "share_of_atoms": 0.042, "formation_energy_eV_per_atom": -1.918, "structure_is_from": "our own calculations"}, {"formula": "N2", "space_group": "P4_2/mnm", "share_of_atoms": 0.033, "formation_energy_eV_per_atom": -0.047, "structure_is_from": "the Materials Project"}], "energy_above_that_mixture_meV_per_atom": 63}, "measured": ["Measured at 300 K: a = 14.133 Å, b = 7.034 Å, c = 7.988 Å and β = 96.76° (Qiu et al., Chemical Communications, 2022; COD 7129985). The relaxed volume is 3.7% smaller. In the measured cell, the relaxed fractional coordinates put every atom but H within 0.16 Å of its measured place, and every H within 0.24 Å. A measured place of H is often rough, above all where it was found with X-rays, which hardly see H and put it too near the atom that it is bonded to."], "notes_on_the_results": {"notes": ["DFT reaches this structure both by itself and after a learned potential has taken the relaxation's first steps. No distortion of lower symmetry was looked for, except any that an order of spins or orbitals brings, so the crystal may be unstable against one.", "The strongest bonds, judged by their lengths, form separate N₂H₆ and HPO₃F groups, and the shortest contact between those is H–O at 1.57 Å. That joins two of one kind of part, and not parts of different kinds. Between atoms other than H it is O–O at 2.55 Å.", "The formation energy is relative to N₂ molecules, H₂ molecules, black P (measured enthalpies usually start from red P or else from white P, which lies higher), O₂ molecules and F₂ molecules.", "The relaxed crystal is itself among the listed phases, and the Materials Project or the COD lists a sample in its space group.", "No moments survive from a start with parallel spins.", "The band gap is indirect, from the zone-boundary point k = (0.5, 0.5, 0) to Γ. The least direct gap lies at Γ. Here k is in the reciprocal axes of the conventional cell."]}, "run_times": {"relaxation_and_ground_state": ["The learned potential PET-MAD, first guess at the structure, which DFT may not use (40 atoms): 14 s on 4 vCPUs (Intel Xeon).", "r²SCAN+rVV10 single point, 2 runs (40 atoms, 30 k-points, spin-polarised): 8 to 11 s each on 16 vCPUs (AMD EPYC).", "r²SCAN+rVV10 relaxation, 3 runs (40 atoms): from 15 s (18 k-points, 11 steps) to 17 s (30 k-points, 12 steps) on 16 vCPUs (AMD EPYC), summing to 47 s.", "r²SCAN+rVV10 single point with band energies, 2 runs (40 atoms, 30 k-points): 7 s (bands at 65 k-points) and 18 s (bands at 38 k-points) on 16 vCPUs (AMD EPYC).", "Together these used 25 vCPU-minutes."]}}